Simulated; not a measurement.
{"formula": "Mn2Pd7Au3", "space_group": "Fmmm", "property": "vacancy", "of": {"defect": "Au vacancy", "site": ["Au", "4b", 0, 0, 0.5], "charge": 0}, "method": {"name": "r²SCAN supercell, relaxed in a fixed cell", "program": "dft", "known_error": "In 25 pure metals the vacancy's energy was 0.3 eV from the measured one on average and up to 1.1 eV off; no alloy or metallic compound was checked, and of magnetic compounds only two oxides, whose O vacancies were 0.3 and 0.9 eV too high."}, "notes": ["It is in an antiferromagnetic supercell of 48 atoms that repeats every 9.3 Å.", "In the compound the chemical potential of Au is at most its element's, and wherever it is lower, the vacancy costs less by as much.", "An element's sites are numbered in the order in which the structure lists them.", "The values leave out spin–orbit coupling.", "The remaining notes are on the crystal's structure and ground state.", "r²SCAN can give a metal moments that are too large, or that the real one lacks, and can choose the wrong order."], "caution": "The crystal's structure or ground state is in some doubt; see the notes after the results.", "values": {"formation_energy_with_its_atom_put_in_its_element_eV": 1.51, "the_same_with_no_atom_moved_eV": 1.61, "element_as": "fcc Au (space group Fm-3m)", "change_of_net_moment_muB": 0.0}, "structure": {"cell": {"a": 5.64, "b": 7.796, "c": 16.965}, "sites": [["Mn", "8i", 0, 0, 0.3329], ["Pd", "4a", 0, 0, 0], ["Pd", "8f", 0.25, 0.25, 0.25], ["Pd", "16j", 0.25, 0.25, 0.0845], ["Au", "4b", 0, 0, 0.5], ["Au", "8i", 0, 0, 0.1666]], "relaxed_in": "r²SCAN", "starting_structure": "a calculated one from the Alexandria database"}, "ground_state": {"method": "r²SCAN", "program": "dft", "energy_above_hull_meV_per_atom": 10, "magnetic_order": "antiferromagnetic"}, "notes_on_the_results": {"notes": ["Of the sites that DFT relaxed, the cheapest is Au1.", "Relaxing moves the nearest atoms: 10 Pd by 0.05 Å inwards on average; 2 Mn by 0.05 Å inwards.", "A learned potential (PET-OMat) gave DFT its first guesses, and found no other low minimum by pushing the atoms around this vacancy. Also relaxed: Au2, 0.15 eV higher (its largest move is Pd's 0.07 Å). That comparison is only on the relaxation's coarser k-points.", "The remaining notes are on the crystal's structure and ground state.", "A non-collinear magnetic order, of which none was calculated, is likely to be lower."]}, "run_times": {"this_property": ["The learned potential PET-OMat, relaxations of a supercell with a vacancy (47 atoms, 2 defect positions): 28 s on 16 vCPUs (Intel Xeon).", "r²SCAN relaxation in a fixed cell, 3 runs (24 k-points, spin-polarised): from 1.9 min (48 atoms, 4 steps) to 3.1 min (47 atoms, 4 steps) on 16 vCPUs, summing to 7.0 min.", "r²SCAN single point, 5 runs (spin-polarised): from 19 s (24 atoms, 48 k-points) to 4.5 min (47 atoms, 192 k-points) on 16 vCPUs, summing to 9.7 min.", "Together these used 4.6 vCPU-hours.", "Its runs, timed or not, include those on the perfect crystal, but not any shared ones behind its element's energy."]}}